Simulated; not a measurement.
{"formula": "SrBe13", "space_group": "Fm-3c", "property": "electron–phonon coupling and superconductivity", "method": {"name": "Harmonic phonons and their coupling to the electrons by linear response in r²SCAN, without spin–orbit coupling, and then the isotropic Eliashberg equations, with an assumed μ* of 0.13, the conventional value (arXiv:cond-mat/9604124), which we take at the phonons' root mean square energy", "program": "dft", "known_error": "In our tests on 39 superconductors it gave 0.3 to 5.5 times the measured transition temperature, and typically 1.3 times, on 20 its λ was typically 1.5 times the value inferred from experiment, and a few metals that hardly superconduct, or don't, got transitions of up to 12 K."}, "notes": ["The mesh of phonons stands for a supercell 15 Å wide. The electrons' smearing of 0.4 eV, with which the phonons were calculated, can hide a weak charge-density wave. For the sums over the Fermi surface, the phonons and their coupling were interpolated onto a much denser mesh.", "A transition temperature of zero means that none was found down to 0.1 K."], "caution": "Some of these results are doubtful; see the notes after them.", "values": {"electron_phonon_coupling_lambda": 0.18, "lambda_by_the_element_that_moves": {"Sr": 0.01, "Be": 0.17}, "three_lowest_branches_share_of_lambda_percent": 4, "most_strongly_coupled_share_of_the_zone_that_gives_half_of_lambda_percent": 41, "superconducting_temperature_K": 0.0, "superconducting_temperature_at_other_mu_star_K": {"0.10": 0, "0.16": 0}, "superconducting_temperature_anisotropic_K": 0.0, "sommerfeld_coefficient_with_phonon_enhancement_mJ_per_K2_per_mol_of_formula_units": 3.9, "states_of_both_spins_at_fermi_level_per_eV_per_atom": 0.1, "plasma_energy_eV": 2.9, "root_mean_square_fermi_speed_1e6_m_per_s": 0.57, "coupling_weighted_logarithmic_mean_phonon_energy_meV": 53, "coupling_weighted_root_mean_square_phonon_energy_meV": 59, "lambda_times_mean_square_phonon_energy_meV2": 640, "phonon_energy_below_which_half_of_lambda_lies_meV": 59, "highest_phonon_energy_meV": 86}, "structure": {"cell": {"a": 10.411}, "sites": [["Sr", "8a", 0.25, 0.25, 0.25], ["Be", "8b", 0, 0, 0], ["Be", "96i", 0, 0.11, 0.1755]], "relaxed_in": "r²SCAN", "starting_structure": "a calculated one from the Materials Project"}, "ground_state": {"method": "r²SCAN", "program": "dft", "energy_above_hull_meV_per_atom": 0, "magnetic_order": "none"}, "notes_on_the_results": {"notes": ["With an eighth of the points on the mesh for the Fermi surface, λ comes out 1% lower. The full mesh's density of states is within 3% of the converged one. The phonons' own mesh wasn't refined."]}, "run_times": {"this_property": ["r²SCAN single point, 2 runs (28 atoms): 7 s (3×3×3 k-mesh) and 21 s (7×7×7 k-mesh) on 4 vCPUs (Intel Xeon).", "r²SCAN relaxation (28 atoms, 5×5×5 k-mesh, 2 steps): 5 s on 16 vCPUs (Intel Xeon).", "r²SCAN DFPT electron–phonon coupling with its ground state, Boltzmann resistivity and Eliashberg equations (28 atoms, 4×4×4 k-mesh, 2×2×2 q-mesh, 12×12×12 fine k- and q-mesh): 27 min on 16 vCPUs (Intel Xeon).", "Together these used 7.4 vCPU-hours."]}}